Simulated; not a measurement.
{"formula": "Dy6Mn23", "space_group": "Fm-3m", "property": "pair of antisites", "of": {"defect": "Dy and Mn on each other's sites", "charge": 0}, "method": {"name": "r²SCAN supercell, relaxed in a fixed cell", "program": "our DFT code", "known_error": "It wasn't checked against measurement; in our tests larger cells changed it by up to 0.52 eV, and may change it by more where the two atoms aren't neighbours or leave their sites."}, "notes": ["Two nearby atoms of unlike elements, from among Dy and Mn, were exchanged in a ferrimagnetic supercell of 58 atoms that repeats every 9.0 Å, and all atoms were relaxed in the fixed cell.", "An element's sites are numbered in the order in which the structure lists them.", "The remaining notes are on the crystal's structure and ground state.", "Dy is calculated as trivalent, with its 4f electrons held in the core, so their moment and levels are left out. Its PAW file is pslibrary's, regenerated with an added f projector that was set by agreement with VASP.", "r²SCAN can give a metal moments that are too large, or that the real one lacks, and can choose the wrong order.", "r²SCAN's large moments on Mn made several metals' volumes over 5% too large in our tests."], "structure": {"cell": {"a": 12.717}, "sites": [["Dy", "24e", 0.2958, 0, 0], ["Mn", "4a", 0, 0, 0], ["Mn", "24d", 0, 0.25, 0.25], ["Mn", "32f", 0.1198, 0.1198, 0.1198], ["Mn", "32f", 0.3223, 0.3223, 0.3223]], "relaxed_in": "r²SCAN", "starting_structure": "a calculated one from the Materials Project"}, "values": {"energy_to_exchange_two_nearby_atoms_eV": 1.5}, "ground_state": {"method": "r²SCAN", "program": "our DFT code", "energy_above_hull_meV_per_atom": 0, "magnetic_order_without_4f_moments": "ferrimagnetic"}, "notes_on_the_results": {"notes": ["The cheapest pair is Dy–Mn3 (3.11 Å), whose exchange takes 1.50 eV.", "The mean distance to the atoms that were nearest to each site goes from 3.18 to 3.24 Å with Mn on Dy's site (11 Mn and 1 Dy, which end at 2.87 to 3.62 Å) and from 2.76 to 2.93 Å with Dy on Mn3's site (7 Mn, which end at 2.82 to 3.13 Å). Those atoms are each site's nearest before the swap, and needn't be so afterwards. The only distance that shortens by 0.4 Å or more, to under 3.6 Å, is Dy–Mn, from 3.67 to 3.25 Å.", "The exchanged atoms' moments: Mn −4.3 μB, against +3.8 on its own site. Each is counted in a sphere whose size follows the atom's shortest bond, so part of a change can come from that. It changes the crystal's net moment by −10.67 μB.", "A learned potential (PET-OMat) gave DFT its first guesses, and found no other low minimum by pushing the atoms around this pair, leaving aside any in which it goes back. Also relaxed: Dy–Mn4 (3.21 Å), 0.84 eV higher; Dy–Mn2 (3.23 Å), 1.05 eV higher; Dy–Mn1 (3.76 Å), 1.26 eV higher. That comparison is only on the relaxation's coarser k-points."]}, "run_times": {"this_property": ["The learned potential PET-OMat, relaxations of a supercell with an antisite pair (58 atoms, 4 defect positions): 2.1 min on 16 vCPUs (AMD EPYC).", "Our DFT code, r²SCAN relaxation in a fixed cell, 7 runs (58 atoms, 25 k-points, spin-polarised): from 4.5 min (5 steps) to 13 min (9 steps) on 16 vCPUs, summing to 57 min.", "Our DFT code, r²SCAN single point, 5 runs (spin-polarised): from 4.0 min (29 atoms, 400 k-points) to 13 min (58 atoms, 25 k-points) on 16 vCPUs (AMD EPYC), summing to 32 min.", "Our DFT code, r²SCAN single point (29 atoms, 50 k-points, spin-polarised): 79 s on 4 vCPUs (AMD EPYC).", "Our DFT code, r²SCAN single point (58 atoms, 200 k-points, spin-polarised): 15 min on 32 vCPUs (Intel Xeon).", "Together these used 33 vCPU-hours.", "Its runs, timed or not, include those on the perfect crystal."]}}